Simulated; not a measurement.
{"formula": "SrPd2Au4", "space_group": "I4/mmm", "property": "plasma frequency and Fermi velocity", "method": {"name": "r²SCAN", "program": "The DFT code and BoltzTraP2 26.3.1", "known_error": "In our tests on 28 metals, its plasma frequencies missed the measured ones by 13% in the median and were mostly too high, most of all in the magnets Fe and FeSn, at 1.7 and 2.6 times the measured."}, "notes": ["BoltzTraP2 interpolated the bands from 405 irreducible k-points. The sums over the Fermi surface are at 300 K, without spin–orbit coupling. The plasma frequency is Drude's, unscreened. All electrons are taken to have one mean free path λ, which isn't calculated. Correlations that make electrons heavier are left out."], "structure": {"cell": {"a": 7.03, "c": 5.431}, "sites": [["Sr", "2a", 0, 0, 0], ["Pd", "4d", 0, 0.5, 0.25], ["Au", "8h", 0.3024, 0.3024, 0]], "relaxed_in": "r²SCAN", "starting_structure": "a calculated one from the Alexandria database"}, "values": {"plasma_frequency_eV": 3.85, "rms_fermi_velocity_1e5_m_per_s": 5.68, "resistivity_times_mean_free_path_1e-16_ohm_m2": 20.6, "lowest_plasma_frequency_eV": 3.09, "highest_plasma_frequency_eV": 4.18, "resistivity_times_mean_free_path_along_best_axis_1e-16_ohm_m2": 17.6, "resistivity_times_mean_free_path_along_worst_axis_1e-16_ohm_m2": 31.5}, "ground_state": {"method": "r²SCAN", "program": "dft", "energy_above_hull_meV_per_atom": 20, "magnetic_order": "none"}, "notes_on_the_results": {"notes": ["The plasma frequency is 4.18 eV in the ab plane and 3.09 along c, with a root mean square of 3.85. On their own k-mesh, these sums have 0.34 states per eV and atom at the Fermi level.", "The resistivity times λ is 17.6 × 10⁻¹⁶ Ω m² in the ab plane and 31.5 along c, with a harmonic mean of 20.6."]}, "run_times": {"this_property": ["r²SCAN single point with band energies, 2 runs (7 atoms, 7×7×7 k-mesh): 15 s (bands at 75 k-points) and 23 s (bands at 150 k-points) on 4 vCPUs (AMD EPYC).", "r²SCAN single point with band energies, 3 runs (7 atoms, 7×7×7 k-mesh): from 11 s to 16 s (both of those: bands at 320 k-points) on 16 vCPUs (AMD EPYC), summing to 41 s.", "BoltzTraP2, band interpolation and Boltzmann transport, 3 runs (7 atoms, 4 bands): from 7 s (405 irreducible k-points) to 9 s (75 irreducible k-points) on 4 vCPUs (AMD EPYC), summing to 24 s.", "Together these used 15 vCPU-minutes."]}}